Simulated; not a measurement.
{"formula": "TiFeIr6", "space_group": "P4/mmm", "property": "plasma frequency and Fermi velocity", "method": {"name": "r²SCAN", "program": "The DFT code and BoltzTraP2 26.3.1", "known_error": "In our tests on 28 metals, its plasma frequencies missed the measured ones by 13% in the median and were mostly too high, most of all in the magnets Fe and FeSn, at 1.7 and 2.6 times the measured."}, "notes": ["The sums over the Fermi surface are at 300 K, without spin–orbit coupling, averaged over magnetic domains. The plasma frequency is Drude's, unscreened. All electrons are taken to have one mean free path λ, which isn't calculated. Correlations that make electrons heavier are left out.", "These are the figures of the magnetic order that is given, and can change much with that order.", "The remaining notes are on the crystal's structure and ground state.", "r²SCAN puts the magnetic metals Cr, Fe and Co too low in energy beside many of their compounds, so one that has been made can seem unstable, most of all where that element is among its competing phases.", "r²SCAN can give a metal moments that are too large, or that the real one lacks, and can choose the wrong order."], "caution": "Some of these results are doubtful; see the notes after them.", "values": {"plasma_frequency_eV": 4.36, "rms_fermi_velocity_1e5_m_per_s": 3.74, "resistivity_times_mean_free_path_1e-16_ohm_m2": 11.1, "lowest_plasma_frequency_eV": 4.05, "highest_plasma_frequency_eV": 4.91, "resistivity_times_mean_free_path_along_best_axis_1e-16_ohm_m2": 8.85, "resistivity_times_mean_free_path_along_worst_axis_1e-16_ohm_m2": 12.7}, "structure": {"cell": {"a": 5.422, "c": 3.825}, "sites": [["Ti", "1a", 0, 0, 0], ["Fe", "1c", 0.5, 0.5, 0], ["Ir", "2f", 0, 0.5, 0], ["Ir", "4k", 0.254, 0.254, 0.5]], "relaxed_in": "r²SCAN", "starting_structure": "a calculated one from the Alexandria database"}, "ground_state": {"method": "r²SCAN", "program": "dft", "energy_above_hull_meV_per_atom": 19, "magnetic_order": "antiferromagnetic"}, "notes_on_the_results": {"notes": ["The plasma frequency is 4.05 eV in the ab plane and 4.91 along c, with a root mean square of 4.36. On their own k-mesh, these sums have 0.73 states per eV and atom at the Fermi level.", "The resistivity times λ is 12.7 × 10⁻¹⁶ Ω m² in the ab plane and 8.85 along c, with a harmonic mean of 11.1.", "A check of the slopes at some points suggests that the interpolation makes the plasma frequency about 5% too low."]}, "run_times": {"this_property": ["r²SCAN single point with band energies, 86 runs (16 atoms, 448 k-points, spin-polarised): from 38 s (bands at 70 k-points) to 94 s (bands at 320 k-points) on 16 vCPUs (AMD EPYC), summing to 93 min.", "BoltzTraP2, band interpolation and Boltzmann transport, 5 runs (16 atoms, 32 bands): from 8 s (70 irreducible k-points) to 52 s (2,736 irreducible k-points) on 4 vCPUs, summing to 1.7 min.", "BoltzTraP2, band interpolation and Boltzmann transport, 2 runs (16 atoms, 32 bands): 4.5 min (7,497 irreducible k-points) and 20 min (15,540 irreducible k-points) on 32 vCPUs (Intel Xeon).", "Together these used 38 vCPU-hours."]}}